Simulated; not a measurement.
{"formula": "YNiGe3", "space_group": "Cmmm", "property": "sound speeds, the Debye temperature, and rough estimates of the thermal conductivity", "method": {"name": "Christoffel's equation for sound, starting from the crystal as relaxed in rVV10", "program": "VASP 6.6.1", "in_general": "The elastic constants, from strained cells in the ground state's own method, give the speeds and the Debye temperature. Cahill's model gives the conductivity of a glass, and Slack's formula a rough one for the crystal, with no scattering calculated and the anharmonicity guessed from Poisson's ratio. In our test on 51 measured crystals, with r²SCAN's elastic constants, Slack's was typically off by a factor of 2.6, either way. The ground state's own program gives the stresses. Our own scripts fit the elastic constants to them, and apply the published formulas."}, "caution": "Some of these results are doubtful; see the notes after them.", "structure": {"cell": {"a": 4.159, "b": 21.852, "c": 4.136}, "sites": [["Y", "4i", 0, 0.1697, 0], ["Ni", "4j", 0, 0.3892, 0.5], ["Ge", "4i", 0, 0.4423, 0], ["Ge", "4j", 0, 0.0578, 0.5], ["Ge", "4j", 0, 0.2834, 0.5]], "relaxed_in": "rVV10", "starting_structure": "a calculated one from the Materials Project"}, "values": {"longitudinal_sound_speed_of_a_polycrystal_in_km/s": null, "shear_sound_speed_of_a_polycrystal_in_km/s": null, "Debye_mean_of_the_sound_speeds_in_km/s": null, "highest_sound_speed_in_any_direction_in_km/s": null, "lowest_sound_speed_in_any_direction_in_km/s": null, "acoustic_impedance_of_a_polycrystal_in_MRayl": null, "Debye_temperature_from_the_elastic_constants_in_K": null, "least_lattice_thermal_conductivity_at_300_K_by_Cahill's_model_in_W/(m_K)": null, "lattice_thermal_conductivity_at_300_K_by_Slack's_formula_in_W/(m_K)": null}, "notes_on_the_results": {"notes": ["Sound, from the elastic constants by VASP's rVV10: not settled, since a strained cell's calculation failed."]}, "run_times": {"this_calculation": ["The learned potential PET-OMat, finite-difference Hessian to precondition DFT's relaxation (10 atoms): 11 s on 4 vCPUs (AMD EPYC).", "VASP, rVV10 relaxation in a fixed cell for the elastic constants, unfinished (10 atoms, 14×14×14 k-mesh): 6.0 h on 16 vCPUs (Intel Xeon).", "Together these used 96 vCPU-hours."]}}